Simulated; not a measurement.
{"material": "W(110) on TaC(001) (rock salt structure)", "family": "metal films on conducting carbides and nitrides", "design": {"metal": "W(110)", "substrate": "TaC(001)"}, "interface": "W(110) on TaC(001) (rock salt structure)", "metal_structure": "bcc", "model": "A clean film on a clean face, at 0 K. It is strained to a common cell with at least six of its atoms to a layer, and never to a smaller one or a multiple of that, even where the two lattices match, so it usually meets the face at many different sites. The work of adhesion is the work to part them, or twice the metal's surface energy if that is less. The contact angle follows from it by the Young–Dupré equation.", "method": "r²SCAN+rVV10 with PAW at 450 eV, in the DFT code. The learned potential PET-MAD searched for the face's reconstruction and the film's placing, and DFT relaxed the lowest that it found, with the ceramic's lower half held and the film's outer layers rigid. There is no dipole correction. Each material's crystal and surface energy, and an insulator's band edges, were calculated once beforehand, and aren't among this design's timed runs.", "check_against_measurements": {"summary": "The work of adhesion was compared with published wetting, mostly read at second hand (Samsonov 1980, Xiao 1996, Nicholas 1998, Frage 2002, and others). Nearly all is of liquid drops, whose works were divided by 0.78, the median ratio of the liquids' measured tensions to the calculated surface energies. Only six pairs on these crystals were scored, too few for a verdict. Changes between Ag, Cu, Co and Ni on TiN were 0.89 J/m² off, against 1.68 for predicting none. The one change of substrate was 2.7 J/m² off, against a single doubtful angle for Co on ZrN, so the least change is supported only for a change of metal. On TiN and TiC, Ag, Cu, Co and Sn came out 0.5 to 1.2 J/m² too high. Pairs that reacted in the laboratory or were disputed were left out, though some are allowed here, such as Co on TiC. The angle was not scored, and the height is unchecked. Those six are all on the rock salt structure. Two that were found later, Cu on Mo₂C and Ag on Ti₂SnC, were missed by 0.1 and 0.2 J/m². The second was calculated to wet fully, so its value is just twice silver's surface energy. The other structures are unchecked, as are films of Sb, Bi and compounds.", "properties": {"work of adhesion": {"bar": "missed, with an error in a change of 1.30 J/m² where at most 0.45 was allowed, on 4 independent changes where 8 were needed", "least_change_taken_as_resolved": "1.5 J/m²"}}}, "work_of_adhesion_J_per_m2": 3.99, "work_to_part_J_per_m2": 3.99, "work_to_part_before_sides_relax_J_per_m2": 5.36, "work_to_part_by_PET_MAD_J_per_m2": 3.16, "contact_angle_degrees": 89, "metal_surface_energy_J_per_m2": 3.91, "ceramic_surface_energy_mean_of_both_faces_J_per_m2": 2.14, "first_layer_above_highest_ceramic_atom_angstrom": 1.51, "first_layer_to_nearest_ceramic_atom": {"W–C": {"least_angstrom": 2.21, "mean_angstrom": 2.3}, "W–Ta": {"least_angstrom": 2.64, "mean_angstrom": 2.79}}, "in_the_top_angstrom_of_a_cell_of_the_bare_face": "1 C and 1 Ta", "area_angstrom2": 49.6, "film_principal_strains": [0.0065, -0.0037], "angle_as_laid_between_film_shortest_in_plane_bond_and_face_shortest_repeat_degrees": 9.5, "k_mesh": [6, 3, 1], "structure_relaxed_by_PET_MAD": {"cell_angstrom": [[3.15, 3.15, 0.0], [-6.299, 9.449, 0.0], [0.0, 0.0, 26.831]], "elements": ["C", "C", "C", "C", "C", "Ta", "Ta", "Ta", "Ta", "Ta", "C", "C", "C", "C", "C", "Ta", "Ta", "Ta", "Ta", "Ta", "C", "C", "C", "C", "C", "Ta", "Ta", "Ta", "Ta", "Ta", "C", "C", "C", "C", "C", "Ta", "Ta", "Ta", "Ta", "Ta", "W", "W", "W", "W", "W", "W", "W", "W", "W", "W", "W", "W", "W", "W", "W", "W", "W", "W", "W", "W", "W", "W", "W", "W", "W", "W", "W", "W"], "positions_angstrom": [[-1.576, 7.873, 5.5], [-4.726, 7.873, 5.5], [1.574, 1.574, 5.5], [1.574, 4.724, 5.5], [-1.576, 4.724, 5.5], [-3.15, 6.298, 5.703], [-3.15, 9.448, 5.703], [3.149, 3.149, 5.703], [-0.001, 3.149, 5.703], [-0.001, 6.298, 5.703], [-3.15, 6.299, 7.799], [-3.15, 9.449, 7.799], [0.0, 0.0, 7.799], [-0.0, 3.15, 7.799], [-0.0, 6.299, 7.799], [-1.575, 7.874, 7.799], [-4.724, 7.874, 7.799], [1.575, 1.575, 7.799], [1.575, 4.724, 7.799], [-1.575, 4.724, 7.799], [-1.6, 7.86, 9.999], [-4.723, 7.887, 10.039], [1.589, 1.589, 10.099], [1.59, 4.726, 10.039], [-1.587, 4.699, 9.999], [-3.18, 6.289, 9.984], [-3.17, 9.482, 10.053], [0.026, 0.025, 9.949], [0.035, 3.13, 10.054], [-0.007, 6.269, 9.983], [-3.187, 6.239, 12.219], [-3.11, 9.408, 12.313], [3.342, 3.351, 13.051], [-0.036, 3.192, 12.318], [-0.059, 6.262, 12.219], [-1.597, 7.814, 12.167], [-4.647, 7.833, 12.218], [1.741, 1.738, 12.307], [1.538, 4.804, 12.216], [-1.632, 4.701, 12.167], [5.019, 7.082, 14.75], [2.42, 6.69, 14.514], [2.867, 9.494, 14.377], [0.039, 9.174, 14.375], [0.383, 11.881, 14.508], [-2.372, 11.327, 14.749], [4.433, 4.44, 14.896], [2.913, 2.924, 16.979], [3.343, 5.668, 16.929], [3.819, 8.38, 16.83], [1.152, 7.928, 16.744], [1.617, 10.612, 16.745], [-1.08, 10.129, 16.83], [-0.643, 12.804, 16.929], [4.96, 7.22, 19.096], [2.26, 6.77, 19.096], [2.71, 9.47, 19.096], [0.011, 9.02, 19.096], [0.461, 11.72, 19.096], [-2.239, 11.27, 19.096], [4.51, 4.52, 19.096], [2.935, 2.946, 21.331], [3.385, 5.645, 21.331], [3.835, 8.345, 21.331], [1.136, 7.895, 21.331], [1.586, 10.595, 21.331], [-1.114, 10.145, 21.331], [-0.664, 12.844, 21.331]]}, "structure_relaxed_by_DFT": {"cell_angstrom": [[3.15, 3.15, 0.0], [-6.299, 9.449, 0.0], [0.0, 0.0, 26.831]], "elements": ["C", "C", "C", "C", "C", "Ta", "Ta", "Ta", "Ta", "Ta", "C", "C", "C", "C", "C", "Ta", "Ta", "Ta", "Ta", "Ta", "C", "C", "C", "C", "C", "Ta", "Ta", "Ta", "Ta", "Ta", "C", "C", "C", "C", "C", "Ta", "Ta", "Ta", "Ta", "Ta", "W", "W", "W", "W", "W", "W", "W", "W", "W", "W", "W", "W", "W", "W", "W", "W", "W", "W", "W", "W", "W", "W", "W", "W", "W", "W", "W", "W"], "positions_angstrom": [[-1.576, 7.873, 5.5], [-4.726, 7.873, 5.5], [1.574, 1.574, 5.5], [1.574, 4.724, 5.5], [-1.576, 4.724, 5.5], [-3.15, 6.298, 5.703], [-3.15, 9.448, 5.703], [3.149, 3.149, 5.703], [-0.001, 3.149, 5.703], [-0.001, 6.298, 5.703], [-3.15, 6.299, 7.799], [-3.15, 9.449, 7.799], [0.0, 0.0, 7.799], [0.0, 3.15, 7.799], [0.0, 6.299, 7.799], [-1.575, 7.874, 7.799], [-4.724, 7.874, 7.799], [1.575, 1.575, 7.799], [1.575, 4.724, 7.799], [-1.575, 4.724, 7.799], [-1.59, 7.863, 10.008], [-4.724, 7.888, 10.041], [1.588, 1.59, 10.101], [1.585, 4.725, 10.041], [-1.587, 4.711, 10.008], [-3.172, 6.291, 9.985], [-3.162, 9.465, 10.042], [0.022, 0.024, 9.946], [0.012, 3.137, 10.04], [-0.01, 6.278, 9.985], [-3.184, 6.24, 12.208], [-3.116, 9.405, 12.281], [3.348, 3.35, 13.094], [-0.049, 3.184, 12.278], [-0.062, 6.266, 12.208], [-1.586, 7.814, 12.181], [-4.636, 7.807, 12.225], [1.758, 1.762, 12.328], [1.505, 4.813, 12.225], [-1.638, 4.716, 12.18], [5.019, 7.09, 14.747], [2.424, 6.68, 14.524], [2.862, 9.483, 14.404], [0.033, 9.162, 14.404], [0.381, 11.872, 14.527], [-2.361, 11.318, 14.746], [4.439, 4.439, 14.884], [2.907, 2.907, 16.953], [3.349, 5.655, 16.91], [3.824, 8.365, 16.829], [1.155, 7.91, 16.735], [1.61, 10.604, 16.735], [-1.084, 10.124, 16.829], [-0.645, 12.798, 16.91], [4.963, 7.213, 19.087], [2.264, 6.763, 19.087], [2.714, 9.463, 19.087], [0.014, 9.013, 19.087], [0.464, 11.713, 19.087], [-2.236, 11.263, 19.087], [4.513, 4.514, 19.087], [2.938, 2.939, 21.322], [3.388, 5.638, 21.322], [3.838, 8.338, 21.322], [1.139, 7.888, 21.322], [1.589, 10.588, 21.322], [-1.111, 10.138, 21.322], [-0.661, 12.838, 21.322]]}, "notes_on_the_results": {"warnings": ["The ceramic's highest atom, from which the height is taken, is one C that stands 0.80 Å higher than the top of the bare face. It needn't have risen alone."]}, "run_times": ["search of a film's placings with PET-MAD (68 atoms): 52 s on 16 vCPUs (AMD EPYC).", "r²SCAN+rVV10 relaxation of a slab, 5 runs (28 to 68 atoms): 37 to 234 s each on 16 vCPUs (AMD EPYC, Intel Xeon)."]}